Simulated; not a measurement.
{"formula": "Nb3Ir", "space_group": "Pm-3n", "property": "the elastic constants, and the bulk, shear and Young's moduli, in a hybrid", "method": {"name": "small strains in a hybrid, starting from the crystal as relaxed in r²SCANh", "program": "dft", "run_in": "r²SCANh", "as_run": ["The DFT code strained the relaxed crystal in r²SCANh. Its stresses are corrected for a coarse k-mesh by runs of r²SCAN. r²SCAN has next to no gap there, so that correction is rough. With unscreened exchange a metal's shear constants may be further off."], "in_general": "The crystal is strained slightly along each independent direction, in the hybrid that relaxed it and its own magnetic order. Each cell's atoms are relaxed on a coarse k-mesh, and r²SCAN's change of stress on a fine one corrects for that, except in a magnetic or correlated insulator, or where a strain nearly closes r²SCAN's gap. The moduli are Hill's means at 0 K. The DFT code relaxes the crystal and each strained cell's atoms, and gives the stresses. Our own scripts combine them and fit the constants.", "caveats": ["Those differ slightly, which adds to the error of any difference between the runs, and can by itself fail a check."]}, "caution": "Some of these results are doubtful; see the notes after them.", "values": {"bulk_modulus_in_GPa": 241, "shear_modulus_in_GPa": 121, "Young's_modulus_in_GPa": 311}, "structure": {"cell": {"a": 5.142}, "sites": [["Nb", "6c", 0.25, 0, 0.5], ["Ir", "2a", 0, 0, 0]], "relaxed_in": "r²SCANh", "starting_structure": "a measured one from the Crystallography Open Database"}, "notes_on_the_results": {"notes": ["The DFT code strained the relaxed crystal in r²SCANh. Its stresses are corrected for a coarse k-mesh by runs of r²SCAN. r²SCAN has next to no gap there, so that correction is rough. With unscreened exchange a metal's shear constants may be further off.", "Elastic constants in GPa (atoms relaxed under strains of about 2%): C₁₁ = 475, C₁₂ = 124, C₄₄ = 93.6.", "A polycrystal, by Hill's mean: bulk modulus 241 GPa, shear modulus 121 GPa, Young's modulus 311 GPa, Poisson's ratio 0.29.", "With 128 k-points on the coarse mesh in place of 125, the bulk and shear moduli are 240 and 119 GPa, and single strains' stiffnesses move by up to 3%.", "Held at the hybrid's lattice and not its own, and with its atoms relaxed, r²SCAN gives a bulk modulus of 238 GPa and a shear modulus of 112 GPa."], "on_the_method": {"caveats": ["With 128 k-points on the coarse mesh in place of 125, the bulk and shear moduli are 240 and 119 GPa, and single strains' stiffnesses move by up to 3%."]}}, "run_times": {"this_calculation": ["r²SCAN relaxation in a fixed cell for the elastic constants, 3 runs (8 atoms, 13×13×13 k-mesh): from 10 s (1 step) to 57 s (4 steps) on 16 vCPUs, summing to 1.9 min.", "r²SCANh relaxation in a fixed cell for the elastic constants, 2 runs (8 atoms, 5×5×5 k-mesh, 3 steps): 2.2 to 5.0 min each on 16 vCPUs.", "r²SCAN single point for the elastic constants, 4 runs (8 atoms): from 7 s (5×5×5 k-mesh) to 7 s (128 k-points) on 4 vCPUs (Intel Xeon), summing to 28 s.", "r²SCAN single point for the elastic constants, 2 runs (8 atoms, 13×13×13 k-mesh): 11 to 14 s each on 16 vCPUs (AMD EPYC).", "r²SCANh single point for the elastic constants, 2 runs (8 atoms, 128 k-points): 42 to 52 s each on 16 vCPUs (AMD EPYC).", "Together these used 3.0 vCPU-hours."]}}